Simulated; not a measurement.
{"formula": "Gd3ZnAlS7", "space_group": "P6_3", "property": "surface energy and band edges", "of": {"face": "(0 0 0 1)", "terminations": ["half a plane of S, with S at 0.10 Å beneath it as cut", "half a plane of S, with Zn at 0.67 Å beneath it as cut"]}, "method": {"name": "r²SCAN on a slab", "program": "dft"}, "notes": ["The cut leaves half of one plane on each side, and a face that ends in a whole plane can have very different values.", "The cut breaks 9.0 Gd–S (2.78 to 3.05 Å) and 3.0 Al–S (2.25 Å) bonds per nm², for the two new faces together.", "The slab's two sides differ, so its energy and stress are their means, and any pair of numbers is in the order of the terminations.", "The slab is bare and stoichiometric. A learned potential (PET-OMat, with Tb for Gd) chose its cut and starting positions, from which r²SCAN relaxed it, with its middle held.", "The remaining notes are on the crystal's structure and ground state.", "The gap in r²SCAN is typically 20 to 30% too narrow, by our tests.", "r²SCAN can choose the wrong magnetic order, or give one to a crystal that really has none."], "caution": "The crystal's structure or ground state is in some doubt; see the notes after the results.", "structure": {"cell": {"a": 9.785, "c": 6.21}, "sites": [["Gd", "6c", 0.1524, 0.3792, 0], ["Zn", "2a", 0, 0, 0.1602], ["Al", "2b", "1/3", "2/3", 0.4224], ["S", "2b", "1/3", "2/3", 0.7843], ["S", "6c", 0.0948, 0.572, 0.2686], ["S", "6c", 0.1099, 0.2561, 0.5795]], "relaxed_in": "r²SCAN", "starting_structure": "a calculated one from the Materials Project", "slab": {"atoms": 144, "thickness_A": 18.6, "surface_cell": {"a": 9.79, "b": 16.95, "gamma": 90.0}}}, "values": {"mean_surface_energy_J_per_m2": null, "ionisation_energy_eV": null, "electron_affinity_eV": null}, "ground_state": {"method": "r²SCAN", "program": "dft", "energy_above_hull_meV_per_atom": 41, "magnetic_order": "antiferromagnetic", "kind_of_order_is_decided_in_this_method": false}, "notes_on_the_results": {"notes": ["The slab, or the cell that it's set against, may not have kept the crystal's state of spins and orbitals, since the slab has under a quarter of that cell's gap. More than 3.5 Å below the face, neighbouring atoms move 0.5 Å against each other as the slab relaxes, so it may no longer be a piece of this crystal. So its figures are unreliable, and none is given as a value.", "The remaining notes are on the crystal's structure and ground state.", "The crystal's relaxation moved far from the starting structure.", "The magnetic order is undecided, since the lowest states are too close to rank with confidence."], "on_the_method": {"known_error": "None applies, since it gives no value."}}, "run_times": {"this_property": ["The learned potential PET-OMat, first guess at the structure, which DFT may not use (24 atoms): 8 s on 4 vCPUs (AMD EPYC).", "The learned potential PET-OMat, screening and relaxations of candidate slabs, 5 runs: from 73 s (at most 96 atoms, 1 face) to 8.1 min (at most 96 atoms, 12 faces) on 16 vCPUs (AMD EPYC), summing to 19 min.", "r²SCAN relaxation in a fixed cell, 6 runs (spin-polarised, cell with vacuum): from 53 s (48 atoms, 6 k-points, 6 steps) to 8.3 min (120 atoms, 3 k-points, 11 steps) on 16 vCPUs (AMD EPYC), summing to 19 min.", "r²SCAN relaxation in a fixed cell, 2 runs (12 k-points, spin-polarised, cell with vacuum): 6.4 min (96 atoms, 6 steps) and 29 min (144 atoms, 10 steps) on 32 vCPUs (AMD EPYC).", "r²SCAN single point, 17 runs (spin-polarised): from 22 s (24 atoms, 36 k-points) to 12 min (144 atoms, 6 k-points, cell with vacuum) on 16 vCPUs, summing to 50 min.", "r²SCAN single point, 5 runs (spin-polarised): from 4.7 min (48 atoms, 264 k-points) to 40 min (144 atoms, 24 k-points, cell with vacuum) on 32 vCPUs, summing to 89 min.", "r²SCAN single point with band energies, 3 runs (spin-polarised): from 28 s (24 atoms, 36 k-points, bands at 1 k-point) to 12 min (120 atoms, 8 k-points, bands at 17 k-points, cell with vacuum) on 16 vCPUs (AMD EPYC), summing to 16 min.", "r²SCAN single point with band energies (144 atoms, 24 k-points, bands at 14 k-points, spin-polarised, cell with vacuum): 44 min on 32 vCPUs (Intel Xeon).", "HSE06 single point with band energies (24 atoms, 16 k-points, bands at 4 k-points, spin-polarised): 1.9 min on 32 vCPUs (AMD EPYC).", "HSE06 single point (48 atoms, 4 k-points, spin-polarised, cell with vacuum): 2.2 min on 16 vCPUs (AMD EPYC).", "Together these used 119 vCPU-hours.", "These runs were for 6 cuts of its faces together."]}}